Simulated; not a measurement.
{"formula": "CaLa2Te4", "space_group": "I-42d", "property": "Seebeck coefficient against doping and temperature", "of": {"carriers": "electrons"}, "method": {"name": "Boltzmann equation at a constant relaxation time, on HSE06's bands with spin–orbit coupling, as our own script fitted them to its levels and r²SCAN's", "program": "The DFT code and BoltzTraP2 26.3.1", "known_error": "In our only tests with gaps over 1 eV in r²SCAN, on three oxides and TiCoSb, whose gaps reach 2.2 eV, it fell short of all 14 measured coefficients, typically by a third."}, "notes": ["BoltzTraP2 interpolated the bands from 99 k-points that symmetry leaves distinct, and misses further points near the edges by about 1 meV.", "Each mass is that of one parabolic band with as many electrons and the same conductivity or Seebeck coefficient.", "The values without an axis are for grains of all orientations side by side.", "While one sign of carrier conducts, the coefficient depends on how the relaxation time changes with energy, and not on its length. The second set of values has scattering in proportion to the density of states, which in doped crystals missed measurements by more, nearly always falling short, and sometimes had the wrong sign.", "Doping only moves the Fermi level in the static crystal's bands, which is crude at 10²¹ per cm³. Phonon drag and polarons are left out, and whether the crystal can be so doped or so heated isn't calculated.", "The remaining notes are on the crystal's structure and ground state.", "The gap in r²SCAN+rVV10 is typically 20 to 30% too narrow, by our tests.", "With spin–orbit coupling a gap in r²SCAN+rVV10 is usually too narrow, so it needn't be nearer the real one than the gap without."], "caution": "Some of these results are doubtful; see the notes after them.", "values": {"net_doping_per_cm3": [1e+18, 1e+19, 1e+20, 1e+21], "seebeck_coefficient_microvolt_per_K": {"300 K": [-388, -204, -111, -61], "600 K": [-569, -378, -227, -104], "900 K": [-676, -480, -296, -136]}, "seebeck_coefficient_with_scattering_by_density_of_states_microvolt_per_K": {"300 K": [-318, -131, 3, -42], "600 K": [-430, -236, -74, -51], "900 K": [-519, -323, -146, -58]}, "seebeck_coefficient_by_axis_microvolt_per_K": {"a": {"300 K": [-382, -196, -93, -73], "600 K": [-560, -369, -226, -118], "900 K": [-681, -486, -306, -149]}, "c": {"300 K": [-396, -214, -127, -48], "600 K": [-578, -386, -228, -89], "900 K": [-670, -473, -287, -120]}}, "conductivity_over_relaxation_time_1e18_per_ohm_m_s": {"300 K": [0.056, 0.53, 3.5, 31], "600 K": [0.039, 0.38, 3.3, 29], "900 K": [0.032, 0.32, 3.0, 26]}, "conductivity_over_relaxation_time_by_axis_1e18_per_ohm_m_s": {"a": {"300 K": [0.047, 0.44, 2.6, 24], "600 K": [0.03, 0.29, 2.4, 23], "900 K": [0.024, 0.24, 2.3, 21]}, "c": {"300 K": [0.074, 0.7, 5.4, 46], "600 K": [0.057, 0.56, 5.1, 42], "900 K": [0.047, 0.46, 4.5, 37]}}, "undoped_seebeck_coefficient_microvolt_per_K": {"900 K": 17}, "undoped_seebeck_coefficient_with_scattering_by_density_of_states_microvolt_per_K": {"900 K": -91}, "undoped_seebeck_coefficient_by_axis_microvolt_per_K": {"a": {"900 K": 283}, "c": {"900 K": -566}}, "undoped_conductivity_over_relaxation_time_1e18_per_ohm_m_s": {"900 K": 0.00042}, "undoped_conductivity_over_relaxation_time_by_axis_1e18_per_ohm_m_s": {"a": {"900 K": 0.00043}, "c": {"900 K": 0.00039}}, "undoped_carriers_of_each_sign_per_cm3": {"900 K": 6400000000000000.0}, "fermi_level_above_the_conduction_band_bottom_eV": {"300 K": [-0.05, 0.01, 0.12, 0.29], "600 K": [-0.19, -0.06, 0.07, 0.27], "900 K": [-0.36, -0.18, 0.01, 0.25]}, "conductivity_mass_in_electron_masses": {"300 K": [0.5, 0.54, 0.8, 0.91], "600 K": [0.73, 0.74, 0.85, 0.96], "900 K": [0.89, 0.89, 0.94, 1.1]}, "seebeck_mass_in_electron_masses": {"300 K": [0.44, 0.46, 0.88, 2.1], "600 K": [0.9, 0.94, 1.3, 1.9], "900 K": [1.4, 1.4, 1.5, 1.8]}, "highest_power_factor_over_relaxation_time_1e10_W_per_m_K2_s": {"300 K": 14, "600 K": 34, "900 K": 50}, "doping_at_that_power_factor_per_cm3": {"300 K": 6e+20, "600 K": 7e+20, "900 K": 8e+20}, "seebeck_coefficient_at_that_power_factor_microvolt_per_K": {"300 K": -89, "600 K": -130, "900 K": -155}, "with_a_coefficient_of_at_least_100_microvolt_per_K": {"highest_power_factor_over_relaxation_time_1e10_W_per_m_K2_s": {"300 K": 14}, "doping_at_that_power_factor_per_cm3": {"300 K": 5e+20}, "seebeck_coefficient_at_that_power_factor_microvolt_per_K": {"300 K": -101}}, "gap_of_these_bands_eV": 1.53}, "structure": {"cell": {"a": 9.598, "c": 9.735}, "sites": [["Ca", "4a", 0, 0, 0], ["La", "8d", 0.3739, 0.25, 0.125], ["Te", "16e", 0.0738, 0.1798, 0.3021]], "relaxed_in": "r²SCAN+rVV10", "starting_structure": "a calculated one from the Materials Project"}, "ground_state": {"method": "r²SCAN+rVV10", "program": "dft", "energy_above_hull_meV_per_atom": 19, "magnetic_order": "none"}, "notes_on_the_results": {"notes": ["The bands are r²SCAN's, corrected by a fit to HSE06's own levels at 34 k-points. Near the edges the fit misses a point that is left out of it by about 6 meV, on average.", "The bands have a gap of 1.53 eV, against a gap of 1.31 eV in r²SCAN with spin–orbit coupling. HSE06 places f bands only roughly, so these results would be unreliable if the narrow f bands of La lay near a band edge, which this calculation doesn't tell.", "Within 0.3 eV of their bottom, the conduction bands have minima at Γ (one valley), at Γ (one valley, 0.14 eV higher) and at Γ (one valley, 0.24 eV higher).", "The undoped values hang on the gap, and the coefficient above all on the assumption that electrons and holes have the same relaxation time. At 900 K the two sets disagree even in its sign, so the bands alone don't settle it. At 900 K they hold only for a perfect crystal, since a real one's defects can outnumber so few carriers. At 300 and 600 K the gap is too wide for the sums to give them.", "The highest power factor is sought among the dopings of 10¹⁷ to 10²¹ per cm³ that give the coefficient the carriers' own sign, and leave the Fermi level within 0.5 eV of the gap. At 300 K its coefficient is under 100 μV/K in size, so the carriers' own conduction of heat would leave a poor thermoelectric."]}, "run_times": {"this_property": ["r²SCAN single point, 2 runs (14 atoms): 15 s (3×3×3 k-mesh) and 33 s (5×5×5 k-mesh) on 4 vCPUs (AMD EPYC).", "r²SCAN single point with band energies (14 atoms, 3×3×3 k-mesh, bands at 37 k-points): 16 s on 16 vCPUs (AMD EPYC).", "r²SCAN single point with band energies, 4 runs (14 atoms, 3×3×3 k-mesh): from 25 s (bands at 10 k-points) to 29 s (bands at 13 k-points) on 4 vCPUs (AMD EPYC), summing to 1.8 min.", "r²SCAN+SOC single point with band energies, 4 runs (14 atoms, 3×3×3 k-mesh): from 17 s (bands at 4 k-points) to 2.9 min (bands at 71 k-points) on 16 vCPUs, summing to 4.6 min.", "Gaussian-process model of a hybrid's correction to the bands, 3 runs: 2 to 3 s each on 4 vCPUs (Intel Xeon), summing to 7 s.", "HSE06+SOC single point with band energies, 3 runs (14 atoms, 2×2×2 k-mesh, light settings): from 2.8 min (bands at 9 k-points) to 3.9 min (bands at 12 k-points) on 32 vCPUs (Intel Xeon), summing to 9.8 min.", "BoltzTraP2, band interpolation and Boltzmann transport (14 atoms, 26 bands, 99 irreducible k-points): 9 s on 4 vCPUs (Intel Xeon).", "BoltzTraP2, band interpolation and search for valleys (14 atoms, 26 bands, 99 irreducible k-points): 3 s on 4 vCPUs (Intel Xeon).", "Together these used 6.7 vCPU-hours."]}}